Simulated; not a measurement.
{"formula": "Sb2Se3", "space_group": "Pnma", "property": "point defect", "of": {"defect": "H on Se's site", "site": ["Se", "4c", 0.3721, 0.25, 0.5542]}, "method": {"name": "r²SCAN+rVV10 supercell at one k-point, searched from several starting structures in PBEsol, corrected for its size, and set against HSE06's band edges, with the energies of the states that are stable or nearly so from a larger supercell of 120 atoms", "program": "VASP 6.6.1, with our DFT code for the band edges and the permittivity, and pydefect 0.10.1 for the correction", "known_error": "This sort of defect wasn't checked systematically, but donors' levels deeper than 0.1 eV were 0.4 eV from measured ones on average, and anion vacancies' 0.6 eV; formation energies were 0.5 eV off for Schottky and Frenkel pairs, nearly all in halides, and a like calculation of neutral oxygen vacancies was 0.8 eV off; those tests had no larger supercell."}, "notes": ["H₂ is taken as no richer than at 1000 K and 1 bar, and all else is at 0 K.", "Only the nearest neighbours are listed, so longer bonds may be left out. An element's sites are numbered in the order in which the structure lists them.", "The remaining notes are on the crystal's structure and ground state.", "Without spin–orbit coupling, a narrow gap in r²SCAN+rVV10 of a compound of Sb, Te, Hg or Tl can be too wide as well as too narrow."], "values": {"host_band_gap_eV": 1.41, "stable_charges": [1, -1], "further_charges_may_be_stable": true, "transition_levels": [{"charges": "+1/-1", "above_valence_band_eV": 0.95, "below_conduction_band_eV": 0.46}], "formation_energy_with_fermi_level_at_valence_band_top_eV": {"+1": 0.84, "0": 1.89, "-1": 2.73}, "formation_energy_with_fermi_level_in_mid_gap_eV": 1.55, "growth_for_these_energies": {"favours_the_defect": "most", "chemical_potentials_from_elements_at_0_K_eV": {"H": -0.71, "Se": -0.48}, "in_equilibrium_with": ["H₂ gas at 1000 K and 1 bar", "elemental Sb"]}, "capture_of_a_carrier": {"charge_before": -1, "captures": "hole", "zero_phonon_line_eV": 0.85, "relaxation_energy_eV": 0.5, "mean_phonon_energy_meV": 12, "huang_rhys_factor": 42.8, "classical_barrier_to_nonradiative_capture_eV": 0.06, "emission_peak_if_radiative_eV": null, "emission_width_at_300_K_eV": null}}, "structure": {"cell": {"a": 12.011, "b": 3.989, "c": 11.603}, "sites": [["Sb", "4c", 0.0302, 0.25, 0.1709], ["Sb", "4c", 0.3552, 0.25, 0.9615], ["Se", "4c", 0.0531, 0.25, 0.6287], ["Se", "4c", 0.2104, 0.25, 0.306], ["Se", "4c", 0.3721, 0.25, 0.5542]], "relaxed_in": "r²SCAN+rVV10", "starting_structure": "a measured one from the Crystallography Open Database"}, "ground_state": {"method": "r²SCAN+rVV10", "program": "our DFT code", "energy_above_hull_meV_per_atom": 0, "magnetic_order": "none"}, "notes_on_the_results": {"notes": ["Charges from +1 to −1 were calculated, in a supercell of 60 atoms whose images lie 11.6 Å apart. There, at one mean-value k-point, away from Γ, VASP relaxed 35 defect structures with PBEsol, and then, with r²SCAN+rVV10, the best at each charge that the defect held. A relaxation stops, often at its first step in the second functional, once it is predicted to gain under 4 meV more in the first or 8 meV in the second, and that gain is counted. One that runs out of steps may have up to 50 meV left. The size correction (after Kumagai and Oba) uses a static permittivity of 13 to 111 by axis. Each of three sites of Se had its own search through the charges. The numbers here are for the site Se3, on which the defect costs least in r²SCAN+rVV10, to within 0.05 eV, at a charge of −1.", "Aligned by the mean electrostatic potential, HSE06's valence-band top lies 0.17 eV below r²SCAN+rVV10's, and its conduction-band bottom 0.15 eV above r²SCAN+rVV10's, whose gap is 1.08 eV with the supercell's settings. These values leave out spin–orbit coupling, which narrows the ground state's gap by 0.08 eV. Unless it is said below, a deep level stays put while those edges move, so its depth changes by that edge's shift.", "With r²SCAN+rVV10, VASP also relaxed the states that are stable or nearly so in a larger supercell, of 120 atoms whose images lie 16.7 Å apart, and corrected them likewise. That changed their energies by −0.03 eV at +1, −0.02 eV at 0 and +0.01 eV at −1. The results include those changes, while the structures, the relaxation that follows a capture and any other state's energy are the first cell's. Counting from the valence-band top, the first cell alone gave (+1/−1) at 0.93 eV.", "The level (+1/−1) takes more than one electron at once, but there the charge 0 lies 0.10 eV higher, so near that a negative U isn't shown.", "At a charge of +1, it has 1 Sb at 1.76 Å, where Se had 3 Sb at 2.68 to 3.23 Å (of which 2 Sb are now 3.41 to 3.53 Å away), and lies 0.9 Å off the site. At a charge of −1, it has 1 Sb at 1.75 Å, where Se had 3 Sb at 2.68 to 3.23 Å (of which 2 Sb are now 3.61 to 3.67 Å away), and lies 1.2 Å off the site, and one Sb atom has moved 0.8 Å towards the defect's site.", "At a charge of −1 the defect can capture a hole from the valence-band top, which frees 0.85 eV. The atoms then move, by 8.5 amu^½ Å in mass-weighted distance, and give 0.50 eV to phonons, so the emission peaks at 0.35 eV. Of that relaxation, 0.08 eV is the correction for the cell's size, mostly for the ions' polarisation beyond it. The motion and its forces are only those within the cell. By the forces that set off that motion, the phonons' mean energy is 12 meV, and so the Huang–Rhys factor is 43. That makes the band 0.18 eV wide at half its height in the cold, and 0.38 eV at 300 K. The two states' parabolas cross 0.06 eV up, which is the classical barrier to capture without light. Any error in HSE06's gap passes into these energies. This capture is at the level (0/−1), 0.85 eV above the valence-band top and 0.56 eV below the conduction-band bottom. That isn't among the levels above, since the state at a charge of 0 misses being stable by 0.10 eV where it comes nearest. In that state, with one unpaired electron and 50% of the atoms' spin on one Sb, it has 1 Sb at 1.76 Å, where Se had 3 Sb at 2.68 to 3.23 Å (of which 2 Sb are now 3.56 to 3.60 Å away), and lies 1.0 Å off the site. Stiff modes rule the phonons' mean energy, so the Huang–Rhys factor is a lower bound. By these energies so much of what the capture frees goes to phonons that it would hardly give light, so its peak and width are only for information. In our tests in GaN, this method's emission peaks were 0.15 to 0.9 eV too low.", "The levels on the other sites are only for information, and are from r²SCAN+rVV10's energies in the first supercell, counted from HSE06's valence-band top. On Se2 it costs 0.01 eV more in mid-gap, and has (+1/−1) at 1.21 eV. On Se1 it costs 0.07 eV less in mid-gap, and has (+1/−1) at 1.08 eV.", "The functionals r²SCAN+rVV10, HSE06 and DD-RSH-CAM agree that this defect can turn positive (a donor level) or negative (an acceptor level), and that it is stable at a charge of +1 and −1. A level counts here however deep it is, and needn't dope the crystal. Further charges may be stable in r²SCAN+rVV10 and HSE06. The one level that can be compared is (+1/−1): r²SCAN+rVV10, HSE06 and DD-RSH-CAM put it 67%, 77% and 80% of the way up their gaps, and differ by 13% of the gap. These results aren't independent: each hybrid starts from r²SCAN+rVV10's structures and spins and tries no other charge, and r²SCAN+rVV10 takes HSE06's band edges."]}, "run_times": {"this_property": ["Our DFT code, r²SCAN single point (20 atoms, 20 k-points): 16 s on 4 vCPUs (AMD EPYC).", "Our DFT code, r²SCAN single point (20 atoms, 84 k-points): 13 s on 16 vCPUs (AMD EPYC).", "Our DFT code, r²SCAN single point with band energies, 3 runs (20 atoms, 20 k-points): from 10 s (bands at 41 k-points) to 18 s (bands at 59 k-points) on 16 vCPUs (AMD EPYC), summing to 44 s.", "Our DFT code, r²SCAN single point with band energies (20 atoms, 32 k-points, bands at 4 k-points): 24 s on 4 vCPUs (AMD EPYC).", "Our DFT code, HSE06 single point with band energies (20 atoms, 32 k-points, bands at 4 k-points): 4.3 min on 32 vCPUs (AMD EPYC).", "Our DFT code, r²SCAN DFPT Γ-point phonons, permittivity and Born charges with their ground state (20 atoms, 40 k-points, 240-point k-mesh for the density and further k-points of its own for the field's response): 8.1 min on 16 vCPUs (AMD EPYC).", "Our DFT code, r²SCAN DFPT Γ-point phonons with their ground state (20 atoms, 162 k-points): 3.9 min on 16 vCPUs (AMD EPYC).", "pydefect, finite-size charge corrections, 35 runs: 2 to 4 s each on 4 vCPUs, summing to 81 s.", "Its runs, timed or not, include those on the perfect crystal, and any on an element, but not those behind its hull of competing phases."]}}